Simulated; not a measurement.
{"formula": "Ba2Zn2Bi2O", "space_group": "P6_3/mmc", "property": "electric field gradients and quadrupole couplings", "method": {"name": "r²SCAN+rVV10", "program": "dft", "known_error": "In our tests on 74 crystals, 83 quadrupole couplings of various elements lay typically 10% from the measured ones, and within 25% four times in five, though small ones can be far off."}, "notes": ["The gradients are for atoms at rest. Vzz is the tensor's principal value of largest size. A coupling is the size of eQVzz/h, for the isotope's tabulated quadrupole moment Q (Stone, IAEA, INDC(NDS)-0833, 2021, and for Bi arXiv:2503.19488). A site's number counts its element's sites in the structure's order. The gradients are calculated with harder PAW data than usual, which can change the gradients at elements other than Bi by about a tenth.", "Spin–orbit coupling is left out, which can move the gradients at and beside Bi. In our tests it moved some heavy elements' by next to nothing, and Bi's in Bi₂Se₃ by over half.", "The remaining notes are on the crystal's structure and ground state.", "Without spin–orbit coupling, the gap in r²SCAN+rVV10 of a compound of Pb, Bi or Po can be far wider than the real one, as it is in PbTe and Bi₂Te₃."], "structure": {"cell": {"a": 4.666, "c": 20.284}, "sites": [["Ba", "2a", 0, 0, 0], ["Ba", "2b", 0, 0, 0.25], ["Zn", "4f", "1/3", "2/3", 0.1515], ["Bi", "4f", "1/3", "2/3", 0.6126], ["O", "2c", "1/3", "2/3", 0.25]], "relaxed_in": "r²SCAN+rVV10", "starting_structure": "a guess, made by putting other elements into another crystal's structure, and relaxing or resizing it with learned potentials"}, "values": {"sites": {"Ba1": {"Vzz_1e21_V_per_m2": 0.33, "asymmetry": 0.0, "isotope": "137Ba", "quadrupole_coupling_size_MHz": 1.9, "highest_NQR_line_MHz": 0.948}, "Ba2": {"Vzz_1e21_V_per_m2": 16.0, "asymmetry": 0.0, "isotope": "137Ba", "quadrupole_coupling_size_MHz": 91.1, "highest_NQR_line_MHz": 45.6}, "Zn": {"Vzz_1e21_V_per_m2": -2.99, "asymmetry": 0.0, "isotope": "67Zn", "quadrupole_coupling_size_MHz": 8.83, "highest_NQR_line_MHz": 2.65}, "Bi": {"Vzz_1e21_V_per_m2": -43.3, "asymmetry": 0.0, "Vzz_axis": "along c", "isotope": "209Bi", "quadrupole_coupling_size_MHz": 442, "highest_NQR_line_MHz": 73.7}, "O": {"Vzz_1e21_V_per_m2": 9.49, "asymmetry": 0.0, "isotope": "17O", "quadrupole_coupling_size_MHz": 5.87, "highest_NQR_line_MHz": 1.76}}}, "ground_state": {"method": "r²SCAN+rVV10", "program": "dft", "energy_above_hull_meV_per_atom": 0, "magnetic_order": "none"}, "notes_on_the_results": {"notes": ["By Löwdin's projections, Bi's p orbital along the axis of Vzz holds 1.44 electrons, and the two across it 1.36 each on average. These counts move charge from anions to cations, so they compare only between sites with like neighbours, and to about 0.03 electron. In our tests an imbalance of under 0.2 electron followed the gradient poorly."]}, "run_times": {"this_property": ["r²SCAN+rVV10 single point with electric field gradients, 2 runs (14 atoms, 800 eV cutoff): 31 s (363 k-points) and 41 s (784 k-points) on 16 vCPUs (AMD EPYC).", "r²SCAN+rVV10 single point (14 atoms, 363 k-points): 14 s on 16 vCPUs (AMD EPYC).", "Together these used 23 vCPU-minutes."]}}